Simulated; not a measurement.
{"formula": "Y6As5Te", "space_group": "C2/m", "property": "electric field gradients and quadrupole couplings", "method": {"name": "r²SCAN+rVV10", "program": "dft", "known_error": "In our tests on 74 crystals, 83 quadrupole couplings of various elements lay typically 10% from the measured ones, and within 25% four times in five, though small ones can be far off."}, "notes": ["The gradients are for atoms at rest. Vzz is the tensor's principal value of largest size. A coupling is the size of eQVzz/h, for the isotope's tabulated quadrupole moment Q (Stone, IAEA, INDC(NDS)-0833, 2021). A site's number counts its element's sites in the structure's order.", "Spin–orbit coupling is left out, which can move the gradients at and beside Te. In our tests it moved some heavy elements' by next to nothing, and Bi's in Bi₂Se₃ by over half."], "caution": "Some of these results are doubtful; see the notes after them.", "structure": {"cell": {"a": 7.182, "b": 12.426, "c": 7.174, "beta": 109.53}, "sites": [["Y", "4i", 0.2372, 0, 0.7574], ["Y", "8j", 0.2392, 0.1745, 0.2417], ["As", "2a", 0, 0, 0], ["As", "4g", 0, 0.3378, 0], ["As", "4h", 0, 0.1672, 0.5], ["Te", "2d", 0, 0.5, 0.5]], "relaxed_in": "r²SCAN+rVV10", "starting_structure": "a calculated one from the Alexandria database"}, "values": {"sites": {"Y1": {"Vzz_1e21_V_per_m2": 1.15, "asymmetry": 0.13}, "Y2": {"Vzz_1e21_V_per_m2": 1.15, "asymmetry": 0.25}, "As1": {"Vzz_1e21_V_per_m2": -3.92, "asymmetry": 0.05, "Vzz_axis": "towards a neighbouring Y", "isotope": "75As", "quadrupole_coupling_size_MHz": 29.4, "highest_NQR_line_MHz": 14.7}, "As2": {"Vzz_1e21_V_per_m2": 2.21, "asymmetry": 0.08, "Vzz_axis": "towards a neighbouring Y", "isotope": "75As", "quadrupole_coupling_size_MHz": 16.6, "highest_NQR_line_MHz": 8.3}, "As3": {"Vzz_1e21_V_per_m2": -0.2, "asymmetry": 0.05, "Vzz_axis": "at 44° to its shortest bond (to Y)", "isotope": "75As", "quadrupole_coupling_size_MHz": 1.51, "highest_NQR_line_MHz": 0.757}, "Te": {"Vzz_1e21_V_per_m2": -0.36, "asymmetry": 0.74}}}, "ground_state": {"method": "r²SCAN+rVV10", "program": "dft", "energy_above_hull_meV_per_atom": 0, "magnetic_order": "none"}, "notes_on_the_results": {"notes": ["At As3, a coarser mesh of k-points changes the gradient by 15%.", "By Löwdin's projections, As1's p orbital along the axis of Vzz holds 1.37 electrons, and the two across it 1.36 each on average; As2's p orbital along the axis of Vzz holds 1.36 electrons, and the two across it 1.37 each on average; As3's p orbital along the axis of Vzz holds 1.36 electrons, and the two across it 1.37 each on average. These counts move charge from anions to cations, so they compare only between sites with like neighbours, and to about 0.03 electron. In our tests an imbalance of under 0.2 electron followed the gradient poorly.", "At Y1, Y2 and Te, a coarser mesh of k-points may change the gradient by up to a quarter, or by 0.04 × 10²¹ V/m² where it is small."]}, "run_times": {"this_property": ["r²SCAN+rVV10 single point with electric field gradients, 2 runs (12 atoms): 16 s (288 k-points) and 32 s (600 k-points) on 16 vCPUs (AMD EPYC).", "r²SCAN+rVV10 single point (12 atoms, 288 k-points): 27 s on 16 vCPUs (AMD EPYC).", "Together these used 20 vCPU-minutes."]}}